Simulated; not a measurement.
{"formula": "Ca5PoSe4", "space_group": "I4/m", "property": "Bader charges", "method": {"name": "r²SCAN+rVV10, with Bader's analysis of the density", "program": "our DFT code", "known_error": "In our tests on over 100 crystals, our DFT code's and VASP's mean charges of an element differed by 0.01 e in the median, and by about 0.3 e at most, in perchlorates, where our DFT code's match a calculation with all the electrons."}, "notes": ["A Bader charge is not an oxidation state: in a salt it's usually smaller, and in an alloy it also counts how the atoms share the space.", "Our own script averages the atoms' charges, and gives any maximum of the density on a bond between two like atoms of a non-metal or metalloid to those atoms.", "The values leave out spin–orbit coupling.", "The remaining notes are on the crystal's structure and ground state.", "Nearly all the compounds of Po from which the hull is built are copies of like elements' compounds, so a missing competing phase is likelier than usual.", "Without spin–orbit coupling, the gap in r²SCAN+rVV10 of a compound of Pb, Bi or Po can be far wider than the real one, as it is in PbTe and Bi₂Te₃.", "With spin–orbit coupling a gap in r²SCAN+rVV10 is usually too narrow, so it needn't be nearer the real one than the gap without."], "structure": {"cell": {"a": 9.529, "c": 6.056}, "sites": [["Ca", "2a", 0, 0, 0], ["Ca", "8h", 0.1866, 0.3935, 0], ["Po", "2b", 0, 0, 0.5], ["Se", "8h", 0.1034, 0.6986, 0]], "relaxed_in": "r²SCAN+rVV10", "starting_structure": "a guess, made by putting other elements into another crystal's structure, with its cell estimated from like compounds, by learned potentials and a fit to DFT's volumes"}, "values": {"mean_charges_e": {"Ca": 1.49, "Po": -1.39, "Se": -1.51}, "mean_basin_volumes_Å3": {"Ca": 14.1, "Po": 47.3, "Se": 39.2}}, "ground_state": {"method": "r²SCAN+rVV10", "program": "our DFT code", "energy_above_hull_meV_per_atom": 36, "magnetic_order": "none"}, "run_times": {"this_property": ["Our DFT code, r²SCAN+rVV10 single point with Bader charges (10 atoms, 160 k-points): 41 s on 4 vCPUs (Intel Xeon)."]}}